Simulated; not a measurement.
{"series": "On fluorinated bixbyite In₂O₃(111), with 3.4 F per nm², a reagent hands one Cl to one In atom, and leaves with one of the surface's halogen atoms", "what_changes": "the reagent", "about": "These values are gathered from the members' own records, and the series may have further members that aren't given here. A pair of members is compared in the methods that have both. The methods disagree on it if two put it in opposite orders, each by more than any stated margin, and it's otherwise too close to tell if one is within that margin. Signs are counted likewise. A percentage is null where the mean size is within the margin. Agreement between methods doesn't show that they're right.", "quantities": [{"quantity": "the barrier from the lowest earlier minimum on the surface to the saddle, in eV", "methods_and_checks": ["A model of a step in thermal atomic layer etching. Materials and reagents are varied systematically, so this pair needn't be a known or workable etch. A star marks what is bound to the surface. Each gas is the one written molecule, though some would condense or form dimers, as those of Al and Ga do strongly. Plane-wave PAW DFT on slabs in the DFT code, with no zero-point terms. A learned potential proposed the structures, r²SCAN+rVV10 converged them, and any other method is a single point on those. This sort missed our check against the temperatures at which chlorosilanes begin to exchange Cl for F on fluoride powders, which tests only an order. Over 14 cases, the path's highest point over the free reagent in r²SCAN+rVV10 put 16 of 22 like pairs (73%) in the measured order, where the mark was 75% and chance gives 50%. No other reagent or sort of surface was tested. Si(CH₃)₄, which doesn't react, lay above SiCl₄ on 5 of the 5 fluorides that have both values, where the mark was 5 of 6. No single step's measured barrier was found. RPBE has no dispersion term, so can put a state that dispersion binds, as it does a large adsorbed molecule, far too high. The methods' agreement is therefore also counted without it. A search with twice the effort and another seed led DFT to a highest saddle or a product over 0.1 eV lower in 8 of 28 repeated cases (by up to 1.19 eV), and to another sort of outcome in 3. On bare oxides alone, it found a lower one in 4 of 7. "], "members": [{"member": "AlCl(CH₃)₂", "note": "F* + AlCl(CH₃)₂ → Cl* + AlF(CH₃)₂. Al goes to a bridging F of the same In atom. The Al–F bond is already made at the path's start, and its forming may have a barrier. In r²SCAN+rVV10 this path's own products lie 0.4 eV above the saddle. No path was converged up to one of its minima, so a higher saddle may lie there. Its own record lists a doubt. Its saddle is very loose, or another motion's.", "r²SCAN+rVV10": 1.34, "HSE06-D3(BJ)": 1.37, "rev-vdW-DF2": 1.24, "ωB97M-V": 1.3}, {"member": "AlCl₃", "note": "F* + AlCl₃ → Cl* + AlFCl₂. Al goes to a bridging F of the same In atom. The Al–F bond is already made at the path's start, and its forming may have a barrier. In r²SCAN+rVV10 this path's own products lie 0.5 eV above the saddle. No path was converged up to one of its minima, so a higher saddle may lie there. Its own record lists a doubt. It counts from the gas bound at another site. Its saddle is very loose, or another motion's.", "r²SCAN+rVV10": 1.68, "HSE06-D3(BJ)": 1.65, "rev-vdW-DF2": 1.5, "RPBE": 1.4, "ωB97M-V": 1.66}, {"member": "BCl₃", "note": "F* + BCl₃ → Cl* + BFCl₂. B goes to a bridging F of the same In atom. No path was converged up to one of its minima, so a higher saddle may lie there. In r²SCAN+rVV10 another proposed path, which wasn't followed, has a saddle 1.1 eV lower. Its own record lists a doubt. It counts from the gas bound at another site.", "r²SCAN+rVV10": 1.89, "HSE06-D3(BJ)": 1.9, "rev-vdW-DF2": 1.68, "RPBE": 1.5, "ωB97M-V": 1.88}, {"member": "GaCl₃", "note": "F* + GaCl₃ → Cl* + GaFCl₂. Ga goes to a bridging F that isn't bonded to that In atom. The Ga–F bond is already made at the path's start, and its forming may have a barrier. In r²SCAN+rVV10 this path's own products lie 0.9 eV above the saddle. Its own record lists a doubt.", "HSE06-D3(BJ)": 1.22, "rev-vdW-DF2": 1.32, "RPBE": 1.54, "ωB97M-V": 1.28}, {"member": "HCl", "note": "No reliable value was found."}, {"member": "SOCl₂", "note": "F* + SOCl₂ → Cl* + SOFCl. S goes to a bridging F that isn't bonded to that In atom. In r²SCAN+rVV10 this path's own products lie 0.7 eV above the saddle. No path was converged up to one of its minima, so a higher saddle may lie there. Its path ends far above the lowest product."}, {"member": "SiCl₂(CH₃)₂", "note": "F* + SiCl₂(CH₃)₂ → Cl* + SiFCl(CH₃)₂. Si goes to a bridging F of the same In atom. Its own record lists a doubt. It counts from the gas bound at another site. ", "r²SCAN+rVV10": 1.15, "HSE06-D3(BJ)": 1.17, "rev-vdW-DF2": 1.18, "RPBE": 1.54, "ωB97M-V": 1.14}, {"member": "SiCl₃(CH₃)", "note": "F* + SiCl₃(CH₃) → Cl* + SiFCl₂(CH₃). Si goes to a bridging F of the same In atom. Its own record lists a doubt. It counts from the gas bound at another site. ", "r²SCAN+rVV10": 1.11, "HSE06-D3(BJ)": 1.12, "rev-vdW-DF2": 1.13, "RPBE": 1.4, "ωB97M-V": 1.1}, {"member": "SiCl₄", "note": "No reliable value was found."}, {"member": "SiHCl(CH₃)₂", "note": "F* + SiHCl(CH₃)₂ → Cl* + SiHF(CH₃)₂. Si goes to a bridging F of the same In atom. No path was converged up to one of its minima, so a higher saddle may lie there. Its own record lists a doubt. It counts from the gas bound at another site. ", "r²SCAN+rVV10": 1.23, "HSE06-D3(BJ)": 1.23, "rev-vdW-DF2": 1.2, "ωB97M-V": 1.19}, {"member": "SnCl₄", "note": "F* + SnCl₄ → Cl* + SnFCl₃. Sn goes to a bridging F that isn't bonded to that In atom. The Sn–F bond is already made at the path's start, and its forming may have a barrier. In r²SCAN+rVV10 this path's own products lie 0.6 eV above the saddle. No path was converged up to one of its minima, so a higher saddle may lie there. Its own record lists a doubt. It counts from the gas bound at another site.", "HSE06-D3(BJ)": 1.3, "rev-vdW-DF2": 1.26, "RPBE": 1.04}, {"member": "TiCl₄", "note": "No reliable value was found."}]}, {"quantity": "the largest rise on the whole way from the reactants to the products, any desorption included, in eV", "methods_and_checks": ["A model of a step in thermal atomic layer etching. Materials and reagents are varied systematically, so this pair needn't be a known or workable etch. A star marks what is bound to the surface. Each gas is the one written molecule, though some would condense or form dimers, as those of Al and Ga do strongly. Plane-wave PAW DFT on slabs in the DFT code, with no zero-point terms. A learned potential proposed the structures, r²SCAN+rVV10 converged them, and any other method is a single point on those. This sort missed our check against the temperatures at which chlorosilanes begin to exchange Cl for F on fluoride powders, which tests only an order. Over 14 cases, the path's highest point over the free reagent in r²SCAN+rVV10 put 16 of 22 like pairs (73%) in the measured order, where the mark was 75% and chance gives 50%. No other reagent or sort of surface was tested. Si(CH₃)₄, which doesn't react, lay above SiCl₄ on 5 of the 5 fluorides that have both values, where the mark was 5 of 6. No single step's measured barrier was found. RPBE has no dispersion term, so can put a state that dispersion binds, as it does a large adsorbed molecule, far too high. The methods' agreement is therefore also counted without it. A search with twice the effort and another seed led DFT to a highest saddle or a product over 0.1 eV lower in 8 of 28 repeated cases (by up to 1.19 eV), and to another sort of outcome in 3. On bare oxides alone, it found a lower one in 4 of 7. "], "members": [{"member": "AlCl(CH₃)₂", "note": "F* + AlCl(CH₃)₂ → Cl* + AlF(CH₃)₂. Al goes to a bridging F of the same In atom. The Al–F bond is already made at the path's start, and its forming may have a barrier. In r²SCAN+rVV10 this path's own products lie 0.4 eV above the saddle. No path was converged up to one of its minima, so a higher saddle may lie there. In r²SCAN+rVV10 it is the leaving molecule's desorption (with any later settling of the surface), after the exchange, from the most strongly bound state that a separate search found, into which no path was calculated. Along the path alone it's 2.28 eV. Its own record lists a doubt.", "r²SCAN+rVV10": 2.4, "HSE06-D3(BJ)": 2.41, "rev-vdW-DF2": 1.91, "ωB97M-V": 2.34}, {"member": "AlCl₃", "note": "F* + AlCl₃ → Cl* + AlFCl₂. Al goes to a bridging F of the same In atom. The Al–F bond is already made at the path's start, and its forming may have a barrier. In r²SCAN+rVV10 this path's own products lie 0.5 eV above the saddle. No path was converged up to one of its minima, so a higher saddle may lie there. In r²SCAN+rVV10 it is the leaving molecule's desorption (with any later settling of the surface), after the exchange, from the most strongly bound state that was found, into which no path was calculated. Along the path alone it's 2.80 eV. Its own record lists a doubt.", "r²SCAN+rVV10": 3.0, "HSE06-D3(BJ)": 3.06, "rev-vdW-DF2": 2.47, "RPBE": 1.55, "ωB97M-V": 2.96}, {"member": "BCl₃", "note": "F* + BCl₃ → Cl* + BFCl₂. B goes to a bridging F of the same In atom. No path was converged up to one of its minima, so a higher saddle may lie there. In r²SCAN+rVV10 another proposed path, which wasn't followed, has a saddle 1.1 eV lower. In r²SCAN+rVV10 it is the leaving molecule's desorption (with any later settling of the surface), after the exchange, from the most strongly bound state that a separate search found, into which no path was calculated. Along the path alone it's 1.89 eV. Its own record lists a doubt.", "r²SCAN+rVV10": 2.03, "HSE06-D3(BJ)": 2.05, "rev-vdW-DF2": 1.68, "RPBE": 1.5, "ωB97M-V": 2.07}, {"member": "GaCl₃", "note": "F* + GaCl₃ → Cl* + GaFCl₂. Ga goes to a bridging F that isn't bonded to that In atom. The Ga–F bond is already made at the path's start, and its forming may have a barrier. In r²SCAN+rVV10 this path's own products lie 0.9 eV above the saddle. In r²SCAN+rVV10 it is the leaving molecule's desorption (with any later settling of the surface), after the exchange, from the most strongly bound state that a separate search found, into which no path was calculated. Along the path alone it's 2.35 eV. Its own record lists a doubt.", "r²SCAN+rVV10": 2.51, "HSE06-D3(BJ)": 2.53, "rev-vdW-DF2": 1.95, "RPBE": 1.54, "ωB97M-V": 2.47}, {"member": "HCl", "note": "F* + HCl → Cl* + HF. H goes to a bridging F of the same In atom. Another pose relaxed to a reacted state, so there may be an easier way. Its own record lists a doubt.", "r²SCAN+rVV10": 1.1, "HSE06-D3(BJ)": 1.0, "rev-vdW-DF2": 0.91, "RPBE": 0.67, "ωB97M-V": 1.0}, {"member": "SOCl₂", "note": "F* + SOCl₂ → Cl* + SOFCl. S goes to a bridging F that isn't bonded to that In atom. In r²SCAN+rVV10 this path's own products lie 0.7 eV above the saddle. No path was converged up to one of its minima, so a higher saddle may lie there. Its path ends far above the lowest product."}, {"member": "SiCl₂(CH₃)₂", "note": "F* + SiCl₂(CH₃)₂ → Cl* + SiFCl(CH₃)₂. Si goes to a bridging F of the same In atom. Its own record lists a doubt. It counts from the gas bound at another site. ", "r²SCAN+rVV10": 1.15, "HSE06-D3(BJ)": 1.17, "rev-vdW-DF2": 1.18, "RPBE": 1.69, "ωB97M-V": 1.14}, {"member": "SiCl₃(CH₃)", "note": "F* + SiCl₃(CH₃) → Cl* + SiFCl₂(CH₃). Si goes to a bridging F of the same In atom. Its own record lists a doubt. It counts from the gas bound at another site. ", "r²SCAN+rVV10": 1.11, "HSE06-D3(BJ)": 1.12, "rev-vdW-DF2": 1.13, "RPBE": 1.71, "ωB97M-V": 1.1}, {"member": "SiCl₄", "note": "No reliable value was found."}, {"member": "SiHCl(CH₃)₂", "note": "F* + SiHCl(CH₃)₂ → Cl* + SiHF(CH₃)₂. Si goes to a bridging F of the same In atom. No path was converged up to one of its minima, so a higher saddle may lie there. Its own record lists a doubt. It counts from the gas bound at another site. ", "r²SCAN+rVV10": 1.23, "HSE06-D3(BJ)": 1.23, "rev-vdW-DF2": 1.2, "RPBE": 1.42, "ωB97M-V": 1.19}, {"member": "SnCl₄", "note": "F* + SnCl₄ → Cl* + SnFCl₃. Sn goes to a bridging F that isn't bonded to that In atom. The Sn–F bond is already made at the path's start, and its forming may have a barrier. In r²SCAN+rVV10 this path's own products lie 0.6 eV above the saddle. No path was converged up to one of its minima, so a higher saddle may lie there. Its own record lists a doubt. It counts from the gas bound at another site.", "r²SCAN+rVV10": 2.0, "HSE06-D3(BJ)": 1.92, "rev-vdW-DF2": 1.4, "RPBE": 1.17, "ωB97M-V": 1.89}, {"member": "TiCl₄", "note": "No reliable value was found."}]}, {"quantity": "the saddle's energy from the gas, in eV", "methods_and_checks": ["A model of a step in thermal atomic layer etching. Materials and reagents are varied systematically, so this pair needn't be a known or workable etch. A star marks what is bound to the surface. Each gas is the one written molecule, though some would condense or form dimers, as those of Al and Ga do strongly. Plane-wave PAW DFT on slabs in the DFT code, with no zero-point terms. A learned potential proposed the structures, r²SCAN+rVV10 converged them, and any other method is a single point on those. This sort missed our check against the temperatures at which chlorosilanes begin to exchange Cl for F on fluoride powders, which tests only an order. Over 14 cases, the path's highest point over the free reagent in r²SCAN+rVV10 put 16 of 22 like pairs (73%) in the measured order, where the mark was 75% and chance gives 50%. No other reagent or sort of surface was tested. Si(CH₃)₄, which doesn't react, lay above SiCl₄ on 5 of the 5 fluorides that have both values, where the mark was 5 of 6. No single step's measured barrier was found. RPBE has no dispersion term, so can put a state that dispersion binds, as it does a large adsorbed molecule, far too high. The methods' agreement is therefore also counted without it. A search with twice the effort and another seed led DFT to a highest saddle or a product over 0.1 eV lower in 8 of 28 repeated cases (by up to 1.19 eV), and to another sort of outcome in 3. On bare oxides alone, it found a lower one in 4 of 7. "], "members": [{"member": "AlCl(CH₃)₂", "note": "F* + AlCl(CH₃)₂ → Cl* + AlF(CH₃)₂. Al goes to a bridging F of the same In atom. The Al–F bond is already made at the path's start, and its forming may have a barrier. In r²SCAN+rVV10 this path's own products lie 0.4 eV above the saddle. No path was converged up to one of its minima, so a higher saddle may lie there. Its own record lists a doubt. Its saddle is very loose, or another motion's.", "r²SCAN+rVV10": -1.05, "HSE06-D3(BJ)": -1.12, "rev-vdW-DF2": -0.81, "RPBE": 0.12, "ωB97M-V": -1.08}, {"member": "AlCl₃", "note": "F* + AlCl₃ → Cl* + AlFCl₂. Al goes to a bridging F of the same In atom. The Al–F bond is already made at the path's start, and its forming may have a barrier. In r²SCAN+rVV10 this path's own products lie 0.5 eV above the saddle. No path was converged up to one of its minima, so a higher saddle may lie there. Its own record lists a doubt. Its saddle is very loose, or another motion's.", "r²SCAN+rVV10": -1.16, "HSE06-D3(BJ)": -1.31, "rev-vdW-DF2": -0.88, "RPBE": 0.01, "ωB97M-V": -1.15}, {"member": "BCl₃", "note": "F* + BCl₃ → Cl* + BFCl₂. B goes to a bridging F of the same In atom. No path was converged up to one of its minima, so a higher saddle may lie there. In r²SCAN+rVV10 another proposed path, which wasn't followed, has a saddle 1.1 eV lower. Its own record lists a doubt.", "r²SCAN+rVV10": -0.37, "HSE06-D3(BJ)": -0.43, "rev-vdW-DF2": -0.11, "RPBE": 0.91, "ωB97M-V": -0.41}, {"member": "GaCl₃", "note": "F* + GaCl₃ → Cl* + GaFCl₂. Ga goes to a bridging F that isn't bonded to that In atom. The Ga–F bond is already made at the path's start, and its forming may have a barrier. In r²SCAN+rVV10 this path's own products lie 0.9 eV above the saddle. Its own record lists a doubt.", "r²SCAN+rVV10": -0.91, "HSE06-D3(BJ)": -1.06, "rev-vdW-DF2": -0.39, "RPBE": 0.82, "ωB97M-V": -0.89}, {"member": "HCl", "note": "F* + HCl → Cl* + HF. H goes to a bridging F of the same In atom. Another pose relaxed to a reacted state, so there may be an easier way. Its own record lists a doubt.", "r²SCAN+rVV10": 0.09, "HSE06-D3(BJ)": 0.11, "rev-vdW-DF2": 0.2, "RPBE": 0.67, "ωB97M-V": 0.2}, {"member": "SOCl₂", "note": "F* + SOCl₂ → Cl* + SOFCl. S goes to a bridging F that isn't bonded to that In atom. In r²SCAN+rVV10 this path's own products lie 0.7 eV above the saddle. No path was converged up to one of its minima, so a higher saddle may lie there. Its path ends far above the lowest product."}, {"member": "SiCl₂(CH₃)₂", "note": "F* + SiCl₂(CH₃)₂ → Cl* + SiFCl(CH₃)₂. Si goes to a bridging F of the same In atom. Its own record lists a doubt.", "r²SCAN+rVV10": 0.3, "HSE06-D3(BJ)": 0.24, "rev-vdW-DF2": 0.48, "RPBE": 1.69, "ωB97M-V": 0.27}, {"member": "SiCl₃(CH₃)", "note": "F* + SiCl₃(CH₃) → Cl* + SiFCl₂(CH₃). Si goes to a bridging F of the same In atom. Its own record lists a doubt.", "r²SCAN+rVV10": 0.27, "HSE06-D3(BJ)": 0.19, "rev-vdW-DF2": 0.49, "RPBE": 1.71, "ωB97M-V": 0.24}, {"member": "SiCl₄", "note": "F* + SiCl₄ → Cl* + SiFCl₃. Si goes to a bridging F of the same In atom. Its own record lists a doubt.", "r²SCAN+rVV10": 0.26, "HSE06-D3(BJ)": 0.13, "rev-vdW-DF2": 0.47, "RPBE": 1.68, "ωB97M-V": 0.23}, {"member": "SiHCl(CH₃)₂", "note": "F* + SiHCl(CH₃)₂ → Cl* + SiHF(CH₃)₂. Si goes to a bridging F of the same In atom. No path was converged up to one of its minima, so a higher saddle may lie there. Its own record lists a doubt.", "r²SCAN+rVV10": 0.3, "HSE06-D3(BJ)": 0.22, "rev-vdW-DF2": 0.43, "RPBE": 1.42, "ωB97M-V": 0.27}, {"member": "SnCl₄", "note": "F* + SnCl₄ → Cl* + SnFCl₃. Sn goes to a bridging F that isn't bonded to that In atom. The Sn–F bond is already made at the path's start, and its forming may have a barrier. In r²SCAN+rVV10 this path's own products lie 0.6 eV above the saddle. No path was converged up to one of its minima, so a higher saddle may lie there. Its own record lists a doubt.", "r²SCAN+rVV10": -0.71, "HSE06-D3(BJ)": -0.77, "rev-vdW-DF2": -0.17, "RPBE": 1.17, "ωB97M-V": -0.61}, {"member": "TiCl₄", "note": "No reliable value was found."}], "agreement": {"margin": 0.03, "all methods but RPBE": {"on_each_member's_sign": {"agree": 10, "disagree": 0}, "on_each_pair's_order": {"agree": 38, "disagree": 1, "too_close_to_tell": 6}}, "all methods": {"on_each_member's_sign": {"agree": 5, "disagree": 4, "too_close_to_tell": 1}, "on_each_pair's_order": {"agree": 34, "disagree": 5, "too_close_to_tell": 6}}, "HSE06-D3(BJ) against r²SCAN+rVV10": {"on_each_member's_sign": {"agree": 10, "disagree": 0}, "on_each_pair's_order": {"agree": 40, "disagree": 0, "too_close_to_tell": 5}, "mean_difference": -0.082, "mean_absolute_difference_as_percent_of_the_mean_size": 15.9, "mean_absolute_difference_in_changes_between_members_as_percent_of_their_mean_size": 8.1}, "rev-vdW-DF2 against r²SCAN+rVV10": {"on_each_member's_sign": {"agree": 10, "disagree": 0}, "on_each_pair's_order": {"agree": 39, "disagree": 1, "too_close_to_tell": 5}, "mean_difference": 0.269, "mean_absolute_difference_as_percent_of_the_mean_size": 49.6, "mean_absolute_difference_in_changes_between_members_as_percent_of_their_mean_size": 22.8}, "ωB97M-V against r²SCAN+rVV10": {"on_each_member's_sign": {"agree": 10, "disagree": 0}, "on_each_pair's_order": {"agree": 40, "disagree": 0, "too_close_to_tell": 5}, "mean_difference": 0.005, "mean_absolute_difference_as_percent_of_the_mean_size": 7.9, "mean_absolute_difference_in_changes_between_members_as_percent_of_their_mean_size": 8.3}, "RPBE against r²SCAN+rVV10": {"on_each_member's_sign": {"agree": 5, "disagree": 4, "too_close_to_tell": 1}, "on_each_pair's_order": {"agree": 35, "disagree": 5, "too_close_to_tell": 5}, "mean_difference": 1.32, "mean_absolute_difference_as_percent_of_the_mean_size": 243.2, "mean_absolute_difference_in_changes_between_members_as_percent_of_their_mean_size": 57.1}}}, {"quantity": "the adsorption energy, in eV", "methods_and_checks": ["A model of a step in thermal atomic layer etching. Materials and reagents are varied systematically, so this pair needn't be a known or workable etch. A star marks what is bound to the surface. Each gas is the one written molecule, though some would condense or form dimers, as those of Al and Ga do strongly. Plane-wave PAW DFT on slabs in the DFT code, with no zero-point terms. A learned potential proposed the structures, r²SCAN+rVV10 converged them, and any other method is a single point on those. This sort missed our check against the temperatures at which chlorosilanes begin to exchange Cl for F on fluoride powders, which tests only an order. Over 14 cases, the path's highest point over the free reagent in r²SCAN+rVV10 put 16 of 22 like pairs (73%) in the measured order, where the mark was 75% and chance gives 50%. No other reagent or sort of surface was tested. Si(CH₃)₄, which doesn't react, lay above SiCl₄ on 5 of the 5 fluorides that have both values, where the mark was 5 of 6. No single step's measured barrier was found. RPBE has no dispersion term, so can put a state that dispersion binds, as it does a large adsorbed molecule, far too high. The methods' agreement is therefore also counted without it. A search with twice the effort and another seed led DFT to a highest saddle or a product over 0.1 eV lower in 8 of 28 repeated cases (by up to 1.19 eV), and to another sort of outcome in 3. On bare oxides alone, it found a lower one in 4 of 7. "], "members": [{"member": "AlCl(CH₃)₂", "note": "F* + AlCl(CH₃)₂ → Cl* + AlF(CH₃)₂. The gas is bound as an adduct, by its Al to the surface's F. Its own record lists a doubt.", "r²SCAN+rVV10": -2.39, "HSE06-D3(BJ)": -2.49, "rev-vdW-DF2": -2.05, "RPBE": -1.17, "ωB97M-V": -2.38}, {"member": "AlCl₃", "note": "F* + AlCl₃ → Cl* + AlFCl₂. The gas is bound as an adduct, by its Al to the surface's F. Its own record lists a doubt.", "r²SCAN+rVV10": -2.84, "HSE06-D3(BJ)": -2.96, "rev-vdW-DF2": -2.38, "RPBE": -1.39, "ωB97M-V": -2.81}, {"member": "BCl₃", "note": "F* + BCl₃ → Cl* + BFCl₂. The gas is bound as an adduct, by its B to the surface's O. Its own record lists a doubt.", "r²SCAN+rVV10": -2.25, "HSE06-D3(BJ)": -2.33, "rev-vdW-DF2": -1.79, "RPBE": -0.59, "ωB97M-V": -2.29}, {"member": "GaCl₃", "note": "F* + GaCl₃ → Cl* + GaFCl₂. The gas is bound as an adduct, by its Ga to the surface's F. Its own record lists a doubt.", "HSE06-D3(BJ)": -2.28, "rev-vdW-DF2": -1.72, "RPBE": -0.73, "ωB97M-V": -2.16}, {"member": "HCl", "note": "No reliable value was found."}, {"member": "SOCl₂", "note": "F* + SOCl₂ → Cl* + SOFCl. Its own record lists a doubt.", "HSE06-D3(BJ)": -0.95, "rev-vdW-DF2": -0.72, "RPBE": 0.24, "ωB97M-V": -0.98}, {"member": "SiCl₂(CH₃)₂", "note": "F* + SiCl₂(CH₃)₂ → Cl* + SiFCl(CH₃)₂. Its own record lists a doubt.", "r²SCAN+rVV10": -0.85, "HSE06-D3(BJ)": -0.94, "rev-vdW-DF2": -0.7, "RPBE": 0.15, "ωB97M-V": -0.87}, {"member": "SiCl₃(CH₃)", "note": "F* + SiCl₃(CH₃) → Cl* + SiFCl₂(CH₃). Its own record lists a doubt.", "r²SCAN+rVV10": -0.84, "HSE06-D3(BJ)": -0.93, "rev-vdW-DF2": -0.64, "RPBE": 0.31, "ωB97M-V": -0.86}, {"member": "SiCl₄", "note": "No reliable value was found."}, {"member": "SiHCl(CH₃)₂", "note": "F* + SiHCl(CH₃)₂ → Cl* + SiHF(CH₃)₂. Its own record lists a doubt.", "r²SCAN+rVV10": -0.93, "HSE06-D3(BJ)": -1.01, "rev-vdW-DF2": -0.77, "RPBE": 0.07, "ωB97M-V": -0.92}, {"member": "SnCl₄", "note": "F* + SnCl₄ → Cl* + SnFCl₃. The gas is bound as an adduct, by its Sn to the surface's O. Its own record lists a doubt.", "HSE06-D3(BJ)": -2.07, "rev-vdW-DF2": -1.44, "RPBE": 0.14, "ωB97M-V": -1.96}, {"member": "TiCl₄", "note": "F* + TiCl₄ → Cl* + TiFCl₃. The gas is bound as an adduct, by its Ti to the surface's O. Its own record lists a doubt.", "r²SCAN+rVV10": -2.15, "HSE06-D3(BJ)": -2.32, "rev-vdW-DF2": -1.56, "RPBE": 0.01, "ωB97M-V": -2.21}]}, {"quantity": "the reaction energy, in eV", "methods_and_checks": ["A model of a step in thermal atomic layer etching. Materials and reagents are varied systematically, so this pair needn't be a known or workable etch. A star marks what is bound to the surface. Each gas is the one written molecule, though some would condense or form dimers, as those of Al and Ga do strongly. Plane-wave PAW DFT on slabs in the DFT code, with no zero-point terms. A learned potential proposed the structures, r²SCAN+rVV10 converged them, and any other method is a single point on those. This sort missed our check against the temperatures at which chlorosilanes begin to exchange Cl for F on fluoride powders, which tests only an order. Over 14 cases, the path's highest point over the free reagent in r²SCAN+rVV10 put 16 of 22 like pairs (73%) in the measured order, where the mark was 75% and chance gives 50%. No other reagent or sort of surface was tested. Si(CH₃)₄, which doesn't react, lay above SiCl₄ on 5 of the 5 fluorides that have both values, where the mark was 5 of 6. No single step's measured barrier was found. RPBE has no dispersion term, so can put a state that dispersion binds, as it does a large adsorbed molecule, far too high. The methods' agreement is therefore also counted without it. A search with twice the effort and another seed led DFT to a highest saddle or a product over 0.1 eV lower in 8 of 28 repeated cases (by up to 1.19 eV), and to another sort of outcome in 3. On bare oxides alone, it found a lower one in 4 of 7. "], "members": [{"member": "AlCl(CH₃)₂", "note": "F* + AlCl(CH₃)₂ → Cl* + AlF(CH₃)₂. Its own record lists a doubt. ", "r²SCAN+rVV10": -0.6, "HSE06-D3(BJ)": -0.72, "rev-vdW-DF2": -0.61, "RPBE": -0.39, "ωB97M-V": -0.64}, {"member": "AlCl₃", "note": "F* + AlCl₃ → Cl* + AlFCl₂. Its own record lists a doubt. ", "r²SCAN+rVV10": -0.62, "HSE06-D3(BJ)": -0.73, "rev-vdW-DF2": -0.61, "RPBE": -0.4, "ωB97M-V": -0.65}, {"member": "BCl₃", "note": "F* + BCl₃ → Cl* + BFCl₂. Its own record lists a doubt. ", "HSE06-D3(BJ)": -1.11, "rev-vdW-DF2": -0.92, "RPBE": -0.72, "ωB97M-V": -1.04}, {"member": "GaCl₃", "note": "F* + GaCl₃ → Cl* + GaFCl₂. Its own record lists a doubt. ", "r²SCAN+rVV10": -0.04, "HSE06-D3(BJ)": -0.15, "rev-vdW-DF2": -0.02, "RPBE": 0.15, "ωB97M-V": -0.06}, {"member": "HCl", "note": "F* + HCl → Cl* + HF. Its own record lists a doubt. ", "r²SCAN+rVV10": -0.39, "HSE06-D3(BJ)": -0.57, "rev-vdW-DF2": -0.37, "RPBE": -0.18, "ωB97M-V": -0.43}, {"member": "SOCl₂", "note": "F* + SOCl₂ → Cl* + SOFCl. The surface after is in the lowest form that was found with the ligand on that atom, and not the path's own. Its own record lists a doubt. ", "r²SCAN+rVV10": -0.44, "rev-vdW-DF2": -0.35, "RPBE": -0.17, "HSE06-D3(BJ)": -0.59, "ωB97M-V": -0.59}, {"member": "SiCl₂(CH₃)₂", "note": "F* + SiCl₂(CH₃)₂ → Cl* + SiFCl(CH₃)₂. Its own record lists a doubt. ", "r²SCAN+rVV10": -0.86, "HSE06-D3(BJ)": -0.95, "rev-vdW-DF2": -0.79, "RPBE": -0.59, "ωB97M-V": -0.88}, {"member": "SiCl₃(CH₃)", "note": "F* + SiCl₃(CH₃) → Cl* + SiFCl₂(CH₃). Its own record lists a doubt. ", "r²SCAN+rVV10": -0.91, "rev-vdW-DF2": -0.83, "RPBE": -0.63, "ωB97M-V": -0.93}, {"member": "SiCl₄", "note": "F* + SiCl₄ → Cl* + SiFCl₃. Its own record lists a doubt. ", "r²SCAN+rVV10": -0.93, "HSE06-D3(BJ)": -1.01, "rev-vdW-DF2": -0.84, "RPBE": -0.64, "ωB97M-V": -0.95}, {"member": "SiHCl(CH₃)₂", "note": "F* + SiHCl(CH₃)₂ → Cl* + SiHF(CH₃)₂. Its own record lists a doubt. ", "r²SCAN+rVV10": -0.78, "HSE06-D3(BJ)": -0.87, "rev-vdW-DF2": -0.73, "RPBE": -0.51, "ωB97M-V": -0.81}, {"member": "SnCl₄", "note": "F* + SnCl₄ → Cl* + SnFCl₃. Its own record lists a doubt. ", "r²SCAN+rVV10": -0.06, "HSE06-D3(BJ)": -0.15, "rev-vdW-DF2": -0.03, "RPBE": 0.12, "ωB97M-V": -0.07}, {"member": "TiCl₄", "note": "F* + TiCl₄ → Cl* + TiFCl₃. Its own record lists a doubt. ", "r²SCAN+rVV10": -0.6, "HSE06-D3(BJ)": -0.72, "rev-vdW-DF2": -0.57, "RPBE": -0.43, "ωB97M-V": -0.67}]}]}